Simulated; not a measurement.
{"formula": "CuAu3Te2", "space_group": "R-3m", "property": "Mössbauer parameters", "of": {"nucleus": "197Au"}, "method": {"name": "r²SCAN+rVV10", "program": "dft", "known_error": "Those of linear gold(I) were 11 to 38% too small, and those of square-planar gold(III) up to 1.9 mm/s off, most of all where the measured one is near zero."}, "notes": ["Spin–orbit coupling is left out, which can move the gradients at and beside Au and Te. In our tests it moved some heavy elements' by next to nothing, and Bi's in Bi₂Se₃ by over half.", "The line was fitted to shifts from −1.47 to +2.45 mm/s, so one outside that range may be further off.", "The remaining notes are on the crystal's structure and ground state.", "r²SCAN+rVV10 puts Cu's and Ag's filled d levels too high, so such a compound's gap is typically 0.6 to 1.1 eV too narrow, and can close.", "With spin–orbit coupling a gap in r²SCAN+rVV10 is usually too narrow, so it needn't be nearer the real one than the gap without."], "values": {"sites": {"Au": {"isomer_shift_mm_per_s": null, "quadrupole_splitting_mm_per_s": -4.57, "Vzz_1e21_V_per_m2": -42.6, "asymmetry": 0.25, "Vzz_axis": "towards a neighbouring Te"}}}, "structure": {"cell": {"a": 7.945, "c": 8.833}, "sites": [["Cu", "3a", 0, 0, 0], ["Au", "9d", 0.5, 0, 0.5], ["Te", "6c", 0, 0, 0.3023]], "relaxed_in": "r²SCAN+rVV10", "starting_structure": "a calculated one from the Open Quantum Materials Database"}, "ground_state": {"method": "r²SCAN+rVV10", "program": "dft", "energy_above_hull_meV_per_atom": 88, "magnetic_order": "none"}, "notes_on_the_results": {"notes": ["The parameters are for atoms at rest. Velocities are for the γ ray of 77.3 keV. The splitting has the sign of eQVzz, for the ground level's tabulated quadrupole moment Q of +547 mb (Stone, IAEA, INDC(NDS)-0833, 2021).", "At Au the isomer shift comes out as +2.50 mm/s.", "By Löwdin's projections in the DFT code, Au's d orbitals hold 9.76 electrons, and dxy + dx²−y² − (dxz + dyz)/2 − dz² is +0.15, with z along the axis of Vzz. These counts move charge from anions to cations, so they compare only between sites with like neighbours, and to about 0.03 electron. A positive imbalance makes Vzz more positive, but uneven p orbitals, which aren't counted, often outweigh it.", "The isomer shift is against a source in Pt, from the density at the nucleus by a straight line that is fitted to the measured shifts of 12 sites. It misses those by nearly a fifth of their range, so the shift isn't given as a value."]}, "run_times": {"this_property": ["r²SCAN+rVV10 single point with electric field gradients (6 atoms, 250 k-points): 19 s on 4 vCPUs (Intel Xeon).", "r²SCAN+rVV10 single point (6 atoms, 250 k-points): 15 s on 4 vCPUs (AMD EPYC).", "Together these used 2.3 vCPU-minutes."]}}